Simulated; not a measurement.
{"formula": "C16H12Br2CuN8", "space_group": "P-1", "property": "magnetic ordering temperature, exchange couplings and magnons", "method": {"name": "r²SCAN+rVV10 fit to collinear orders' energies, with a classical Monte Carlo", "program": "The DFT code and UppASD 6.0.2", "known_error": "Our tests had too few crystals with such spins to give its error."}, "notes": ["These values belong to the calculated collinear order, which may well not be the real one, and another order would have others.", "The couplings are from the energies of collinear orders, with the relaxed crystal held. 14 runs were made, in cells of up to 78 atoms. The k-meshes have 12 points.", "This fit gave KCuF₃ five times its measured temperature, so with spins on Cu its temperatures may be far too high.", "The model leaves out anisotropy, which can hold a collinear order against a small gain.", "The Curie–Weiss temperature is much rougher than an ordering temperature, and can have the wrong sign where couplings compete.", "A coupling's neighbours are the number of such pairs that an atom of its first site has, on average.", "With the same couplings, quantum spins S would have mean-field and Curie–Weiss temperatures (S + 1)/S times as large as these classical ones.", "The remaining notes are on the crystal's structure and ground state.", "Without a U, the gap in r²SCAN+rVV10 of a compound with moments on an open d shell can be several times too narrow.", "r²SCAN+rVV10 can choose the wrong magnetic order, or give one to a crystal that really has none."], "caution": "Some of these results are doubtful; see the notes after them.", "structure": {"cell": {"a": 7.628, "b": 8.082, "c": 8.774, "alpha": 115.64, "beta": 105.42, "gamma": 101.81}, "sites": [["Cu", "1a", 0, 0, 0], ["C", "2i", 0.0987, 0.3045, 0.691], ["C", "2i", 0.221, 0.4021, 0.3604], ["C", "2i", 0.2316, 0.4781, 0.5413], ["C", "2i", 0.2551, 0.2746, 0.8018], ["C", "2i", 0.3085, 0.5257, 0.3075], ["C", "2i", 0.3227, 0.6782, 0.6762], ["C", "2i", 0.3998, 0.7238, 0.4407], ["C", "2i", 0.4049, 0.7991, 0.6208], ["N", "2i", 0.0698, 0.1527, 0.3768], ["N", "2i", 0.1182, 0.202, 0.2668], ["N", "2i", 0.1358, 0.3161, 0.5416], ["N", "2i", 0.3776, 0.2515, 0.891], ["H", "2i", 0.038, 0.8181, 0.3665], ["H", "2i", 0.0831, 0.4411, 0.7802], ["H", "2i", 0.3043, 0.469, 0.1696], ["H", "2i", 0.3303, 0.7348, 0.8156], ["H", "2i", 0.4687, 0.8247, 0.4048], ["H", "2i", 0.4786, 0.9557, 0.72], ["Br", "2i", 0.1397, 0.7831, 0.0615]], "relaxed_in": "r²SCAN+rVV10", "starting_structure": "a measured one from the Crystallography Open Database"}, "values": {"curie_temperature_K": null, "mean_field_temperature_K": null, "curie_weiss_temperature_K": -2.0, "model_keeps_the_order": false, "magnon_bandwidth_meV": null, "mean_spins_with_what_they_induce_μB": {"Cu": 1.0}, "chief_couplings": [{"pair": "Cu–Cu", "distance_Å": 8.08, "neighbours": 2, "J_meV": -0.17}, {"pair": "Cu–Cu", "distance_Å": 8.77, "neighbours": 2, "J_meV": -0.02}, {"pair": "Cu–Cu", "distance_Å": 9.0, "neighbours": 2, "J_meV": -0.06}]}, "ground_state": {"method": "r²SCAN+rVV10", "program": "dft", "energy_above_hull_meV_per_atom": 325, "magnetic_order": "ferromagnetic", "kind_of_order_is_decided_in_this_method": false}, "notes_on_the_results": {"notes": ["They are fitted to E = −Σ J e·e over pairs of unit vectors, so a positive J favours parallel spins. There are 5 couplings, out to 9.0 Å, which take in those of longer bonds. Of the couplings, 2 are too small to tell from none, and taken as none. The fit misses the energies by 0.00 meV per spin, where those energies span 0.47 meV per spin. One of the orders lies 0.47 meV per spin below the calculated order.", "All of one atom's couplings add up to: Cu −0.51 meV.", "Cooled in UppASD, the model ends in a spiral or canted state, 0.47 meV per spin below this order. In that state the Cu–Cu pairs at 8.08 Å that are parallel in this order have a mean cosine of −1.00, and the Cu–Cu pairs at 9.00 Å that are parallel in this order have a mean cosine of −1.00.", "In a classical Monte Carlo (UppASD) the cooled state orders at 0.54 K, against 1.6 K in mean field. Since that state isn't the collinear order that was calculated, neither of its temperatures is given as a value. In one direction its order has next to no stiffness, since its layers or chains are hardly coupled or since couplings cancel, and a lone layer or chain of such spins never quite orders. So the Monte Carlo's figure is only an estimate: the temperature at which the order spreads across the finite sample that was simulated, or across one of its layers. Whether and where the real crystal orders would depend on its anisotropy and on quantum fluctuations, which are left out.", "The remaining notes are on the crystal's structure and ground state.", "The magnetic order is undecided, since the lowest states are too close to rank with confidence. The spins lie 7.6 Å or more apart and hardly couple, so they would be paramagnetic at all but the lowest temperatures.", "The gap depends on the order: in r²SCAN+rVV10 and on the same k-points, another state, with opposed spins and no net moment, has a gap that is 0.09 eV wider."]}, "run_times": {"this_property": ["r²SCAN+rVV10 single point, 14 runs (78 atoms, 12 k-points, spin-polarised): 11 to 23 s each on 16 vCPUs (AMD EPYC), summing to 4.0 min.", "UppASD, classical Heisenberg Monte Carlo temperature scan with the model's ground state (1 spin and 3 couplings per cell, supercells of some thousands of spins): 71 s on 16 vCPUs (AMD EPYC).", "Together these used 82 vCPU-minutes."]}}